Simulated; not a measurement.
{"formula": "Pr3Si2O8Cl", "space_group": "C2/c", "property": "shifts of the vibrations at Γ with pressure", "method": {"name": "harmonic modes at Γ, from force constants by perturbation theory in r²SCAN, in cells with 2% less and more volume, with the shape and atoms relaxed", "program": "Our DFT code, with our own scripts for the modes and their slopes", "known_error": "In our tests on 14 insulators without moments, half of 62 measured slopes, all under 10 cm⁻¹ per GPa, were met within 0.4, and nine in ten within 1.1."}, "notes": ["A Grüneisen parameter is −d ln ν/d ln V, and a slope is that times the frequency over the bulk modulus, both at zero pressure and 0 K.", "In our tests, two codes' Grüneisen parameters differed by up to 0.15 for lines above 170 cm⁻¹, and mostly by up to 0.4 for those from 90 to 150, and none under 90 was compared. For a line near 90 cm⁻¹ that pressure softens fast, they were −5.9 and −4.4.", "Polar modes are taken at their transverse frequencies.", "The cell's angles change too, so the axes' changes needn't add up to the volume's.", "Our tests of these vibrations against measurement had no crystal with a partly filled 4f shell in the core.", "The remaining notes are on the crystal's structure and ground state.", "Pr is calculated as trivalent, with its 4f electrons held in the core, so their moment and levels are left out. Its PAW file is pslibrary's, regenerated with an added f projector that was set by agreement with VASP.", "Pr's filled 4f level can really lie above the anions' bands, and narrow the gap greatly.", "The gap in r²SCAN is usually too narrow, unless a real 4f level lies inside it."], "structure": {"cell": {"a": 14.268, "b": 6.477, "c": 8.834, "beta": 98.27}, "sites": [["Pr", "4e", 0, 0.071, 0.25], ["Pr", "8f", 0.1862, 0.3943, 0.672], ["Si", "8f", 0.1584, 0.0538, 0.0264], ["O", "8f", 0.0778, 0.1242, 0.5342], ["O", "8f", 0.1459, 0.2358, 0.1469], ["O", "8f", 0.1541, 0.1136, 0.8476], ["O", "8f", 0.239, 0.4416, 0.4192], ["Cl", "4e", 0, 0.5228, 0.25]], "relaxed_in": "r²SCAN", "starting_structure": "a calculated one from the Materials Project"}, "values": {"highest_mode_slope_cm-1_per_GPa": 4.7, "highest_mode_gruneisen_parameter": 0.51, "least_gruneisen_parameter_of_modes_from_50_cm-1": -2.0, "modes": [{"frequency_cm-1": 55, "symmetry": "Bu", "allowed_in": "infrared", "gruneisen_parameter": -2.0, "slope_cm-1_per_GPa": -1.0, "kinetic_energy_and_motion": "Cl 91%"}, {"frequency_cm-1": 57, "symmetry": "Bg", "allowed_in": "Raman", "gruneisen_parameter": -1.5, "slope_cm-1_per_GPa": -0.8, "kinetic_energy_and_motion": "Cl 89%"}, {"frequency_cm-1": 82, "symmetry": "Ag", "allowed_in": "Raman", "gruneisen_parameter": 0.7, "slope_cm-1_per_GPa": 0.5, "kinetic_energy_and_motion": "Pr 86%"}, {"frequency_cm-1": 85, "symmetry": "Bg", "allowed_in": "Raman", "gruneisen_parameter": 1.2, "slope_cm-1_per_GPa": 0.9, "kinetic_energy_and_motion": "Pr 90%"}, {"frequency_cm-1": 99, "symmetry": "Ag", "allowed_in": "Raman", "gruneisen_parameter": 3.0, "slope_cm-1_per_GPa": 2.7, "kinetic_energy_and_motion": "Pr 81%, O 16%"}, {"frequency_cm-1": 100, "symmetry": "Au", "allowed_in": "infrared", "gruneisen_parameter": 2.8, "slope_cm-1_per_GPa": 2.5, "kinetic_energy_and_motion": "Pr 92%"}, {"frequency_cm-1": 104, "symmetry": "Bu", "allowed_in": "infrared", "gruneisen_parameter": 3.0, "slope_cm-1_per_GPa": 2.8, "kinetic_energy_and_motion": "Pr 87%"}, {"frequency_cm-1": 111, "symmetry": "Bg", "allowed_in": "Raman", "gruneisen_parameter": 2.8, "slope_cm-1_per_GPa": 2.8, "kinetic_energy_and_motion": "Pr 85%"}, {"frequency_cm-1": 115, "symmetry": "Au", "allowed_in": "infrared", "gruneisen_parameter": 1.1, "slope_cm-1_per_GPa": 1.1, "kinetic_energy_and_motion": "Pr 82%"}, {"frequency_cm-1": 120, "symmetry": "Ag", "allowed_in": "Raman", "gruneisen_parameter": 1.4, "slope_cm-1_per_GPa": 1.5, "kinetic_energy_and_motion": "Pr 88%"}, {"frequency_cm-1": 128, "symmetry": "Bg", "allowed_in": "Raman", "gruneisen_parameter": 1.1, "slope_cm-1_per_GPa": 1.3, "kinetic_energy_and_motion": "Pr 89%"}, {"frequency_cm-1": 135, "symmetry": "Bu", "allowed_in": "infrared", "gruneisen_parameter": 1.2, "slope_cm-1_per_GPa": 1.5, "kinetic_energy_and_motion": "Pr 77%, O 16%"}, {"frequency_cm-1": 138, "symmetry": "Bg", "allowed_in": "Raman", "gruneisen_parameter": 1.2, "slope_cm-1_per_GPa": 1.4, "kinetic_energy_and_motion": "Pr 76%"}, {"frequency_cm-1": 138, "symmetry": "Ag", "allowed_in": "Raman", "gruneisen_parameter": 2.3, "slope_cm-1_per_GPa": 2.9, "kinetic_energy_and_motion": "Pr 92%"}, {"frequency_cm-1": 143, "symmetry": "Au", "allowed_in": "infrared", "gruneisen_parameter": 2.0, "slope_cm-1_per_GPa": 2.6, "kinetic_energy_and_motion": "Pr 75%, O 17%"}, {"frequency_cm-1": 152, "symmetry": "Au", "allowed_in": "infrared", "gruneisen_parameter": 2.8, "slope_cm-1_per_GPa": 3.9, "kinetic_energy_and_motion": "Cl 39%, O 31%, Pr 26%"}, {"frequency_cm-1": 162, "symmetry": "Ag", "allowed_in": "Raman", "gruneisen_parameter": 1.7, "slope_cm-1_per_GPa": 2.5, "kinetic_energy_and_motion": "Cl 40%, O 31%, Pr 26%"}, {"frequency_cm-1": 170, "symmetry": "Bu", "allowed_in": "infrared", "gruneisen_parameter": 1.72, "slope_cm-1_per_GPa": 2.6, "kinetic_energy_and_motion": "O 48%, Pr 44%; stretches Pr–O"}, {"frequency_cm-1": 172, "symmetry": "Bu", "allowed_in": "infrared", "gruneisen_parameter": 2.18, "slope_cm-1_per_GPa": 3.4, "kinetic_energy_and_motion": "Pr 77%"}, {"frequency_cm-1": 185, "symmetry": "Bg", "allowed_in": "Raman", "gruneisen_parameter": 1.72, "slope_cm-1_per_GPa": 2.9, "kinetic_energy_and_motion": "Pr 83%"}, {"frequency_cm-1": 188, "symmetry": "Ag", "allowed_in": "Raman", "gruneisen_parameter": 1.71, "slope_cm-1_per_GPa": 2.9, "kinetic_energy_and_motion": "O 54%, Cl 37%"}, {"frequency_cm-1": 198, "symmetry": "Au", "allowed_in": "infrared", "gruneisen_parameter": 2.33, "slope_cm-1_per_GPa": 4.1, "kinetic_energy_and_motion": "Cl 40%, O 35%"}, {"frequency_cm-1": 198, "symmetry": "Bg", "allowed_in": "Raman", "gruneisen_parameter": 2.19, "slope_cm-1_per_GPa": 3.9, "kinetic_energy_and_motion": "O 52%, Cl 28%"}, {"frequency_cm-1": 199, "symmetry": "Bu", "allowed_in": "infrared", "gruneisen_parameter": 1.84, "slope_cm-1_per_GPa": 3.3, "kinetic_energy_and_motion": "O 73%, Pr 18%"}, {"frequency_cm-1": 211, "symmetry": "Bu", "allowed_in": "infrared", "gruneisen_parameter": 1.62, "slope_cm-1_per_GPa": 3.1, "kinetic_energy_and_motion": "O 67%, Si 18%; shifts SiO₄ groups"}, {"frequency_cm-1": 213, "symmetry": "Bg", "allowed_in": "Raman", "gruneisen_parameter": 2.56, "slope_cm-1_per_GPa": 4.9, "kinetic_energy_and_motion": "O 84%; turns SiO₄ groups"}, {"frequency_cm-1": 217, "symmetry": "Au", "allowed_in": "infrared", "gruneisen_parameter": 2.04, "slope_cm-1_per_GPa": 4.0, "kinetic_energy_and_motion": "O 72%; stretches Pr–O"}, {"frequency_cm-1": 221, "symmetry": "Au", "allowed_in": "infrared", "gruneisen_parameter": 2.1, "slope_cm-1_per_GPa": 4.2, "kinetic_energy_and_motion": "O 71%; stretches Pr–O"}, {"frequency_cm-1": 223, "symmetry": "Ag", "allowed_in": "Raman", "gruneisen_parameter": 2.19, "slope_cm-1_per_GPa": 4.4, "kinetic_energy_and_motion": "O 79%; stretches Pr–O"}, {"frequency_cm-1": 231, "symmetry": "Bg", "allowed_in": "Raman", "gruneisen_parameter": 1.56, "slope_cm-1_per_GPa": 3.2, "kinetic_energy_and_motion": "O 52%, Si 18%, Pr 16%; shifts SiO₄ groups"}, {"frequency_cm-1": 235, "symmetry": "Bu", "allowed_in": "infrared", "gruneisen_parameter": 3.36, "slope_cm-1_per_GPa": 7.1, "kinetic_energy_and_motion": "O 64%, Pr 20%; stretches Pr–O"}, {"frequency_cm-1": 236, "symmetry": "Ag", "allowed_in": "Raman", "gruneisen_parameter": 1.08, "slope_cm-1_per_GPa": 2.3, "kinetic_energy_and_motion": "O 66%, Si 33%; shifts SiO₄ groups"}, {"frequency_cm-1": 241, "symmetry": "Ag", "allowed_in": "Raman", "gruneisen_parameter": 2.05, "slope_cm-1_per_GPa": 4.4, "kinetic_energy_and_motion": "O 70%, Si 18%; stretches Pr–O"}, {"frequency_cm-1": 241, "symmetry": "Au", "allowed_in": "infrared", "gruneisen_parameter": 2.12, "slope_cm-1_per_GPa": 4.6, "kinetic_energy_and_motion": "O 77%; stretches Pr–O"}, {"frequency_cm-1": 246, "symmetry": "Bu", "allowed_in": "infrared", "gruneisen_parameter": 2.5, "slope_cm-1_per_GPa": 5.5, "kinetic_energy_and_motion": "O 48%, Cl 32%; stretches Pr–O"}, {"frequency_cm-1": 253, "symmetry": "Bg", "allowed_in": "Raman", "gruneisen_parameter": 2.35, "slope_cm-1_per_GPa": 5.3, "kinetic_energy_and_motion": "O 38%, Cl 37%, Si 16%"}, {"frequency_cm-1": 257, "symmetry": "Bu", "allowed_in": "infrared", "gruneisen_parameter": 2.5, "slope_cm-1_per_GPa": 5.8, "kinetic_energy_and_motion": "Cl 49%, O 41%"}, {"frequency_cm-1": 270, "symmetry": "Ag", "allowed_in": "Raman", "gruneisen_parameter": 1.61, "slope_cm-1_per_GPa": 3.9, "kinetic_energy_and_motion": "O 73%, Si 17%; stretches Pr–O"}, {"frequency_cm-1": 275, "symmetry": "Bg", "allowed_in": "Raman", "gruneisen_parameter": 1.45, "slope_cm-1_per_GPa": 3.6, "kinetic_energy_and_motion": "O 80%, Si 16%"}, {"frequency_cm-1": 289, "symmetry": "Bg", "allowed_in": "Raman", "gruneisen_parameter": 1.83, "slope_cm-1_per_GPa": 4.7, "kinetic_energy_and_motion": "O 75%, Cl 17%; stretches Pr–O"}, {"frequency_cm-1": 292, "symmetry": "Au", "allowed_in": "infrared", "gruneisen_parameter": 1.71, "slope_cm-1_per_GPa": 4.5, "kinetic_energy_and_motion": "O 94%; turns SiO₄ groups"}, {"frequency_cm-1": 311, "symmetry": "Bg", "allowed_in": "Raman", "gruneisen_parameter": 1.91, "slope_cm-1_per_GPa": 5.3, "kinetic_energy_and_motion": "O 84%; turns SiO₄ groups"}, {"frequency_cm-1": 319, "symmetry": "Bu", "allowed_in": "infrared", "gruneisen_parameter": 1.9, "slope_cm-1_per_GPa": 5.4, "kinetic_energy_and_motion": "O 92%; turns SiO₄ groups"}, {"frequency_cm-1": 321, "symmetry": "Au", "allowed_in": "infrared", "gruneisen_parameter": 1.31, "slope_cm-1_per_GPa": 3.8, "kinetic_energy_and_motion": "O 74%, Si 23%; stretches Pr–O"}, {"frequency_cm-1": 321, "symmetry": "Ag", "allowed_in": "Raman", "gruneisen_parameter": 2.01, "slope_cm-1_per_GPa": 5.8, "kinetic_energy_and_motion": "O 93%; turns SiO₄ groups"}, {"frequency_cm-1": 376, "symmetry": "Bg", "allowed_in": "Raman", "gruneisen_parameter": 0.9, "slope_cm-1_per_GPa": 3.0, "kinetic_energy_and_motion": "O 90%; bends SiO₄ groups"}, {"frequency_cm-1": 379, "symmetry": "Au", "allowed_in": "infrared", "gruneisen_parameter": 0.77, "slope_cm-1_per_GPa": 2.6, "kinetic_energy_and_motion": "O 91%; bends SiO₄ groups"}, {"frequency_cm-1": 397, "symmetry": "Ag", "allowed_in": "Raman", "gruneisen_parameter": 0.77, "slope_cm-1_per_GPa": 2.7, "kinetic_energy_and_motion": "O 92%; bends SiO₄ groups"}, {"frequency_cm-1": 415, "symmetry": "Bu", "allowed_in": "infrared", "gruneisen_parameter": 1.16, "slope_cm-1_per_GPa": 4.3, "kinetic_energy_and_motion": "O 96%; bends SiO₄ groups"}, {"frequency_cm-1": 427, "symmetry": "Ag", "allowed_in": "Raman", "gruneisen_parameter": 1.05, "slope_cm-1_per_GPa": 4.0, "kinetic_energy_and_motion": "O 92%; bends SiO₄ groups"}, {"frequency_cm-1": 430, "symmetry": "Bg", "allowed_in": "Raman", "gruneisen_parameter": 0.89, "slope_cm-1_per_GPa": 3.4, "kinetic_energy_and_motion": "O 91%; bends SiO₄ groups"}, {"frequency_cm-1": 431, "symmetry": "Bu", "allowed_in": "infrared", "gruneisen_parameter": 0.78, "slope_cm-1_per_GPa": 3.0, "kinetic_energy_and_motion": "O 99%; bends SiO₄ groups"}, {"frequency_cm-1": 461, "symmetry": "Au", "allowed_in": "infrared", "gruneisen_parameter": 0.44, "slope_cm-1_per_GPa": 1.8, "kinetic_energy_and_motion": "O 77%, Si 22%; bends SiO₄ groups"}, {"frequency_cm-1": 477, "symmetry": "Bu", "allowed_in": "infrared", "gruneisen_parameter": 0.2, "slope_cm-1_per_GPa": 0.9, "kinetic_energy_and_motion": "O 75%, Si 24%; bends SiO₄ groups"}, {"frequency_cm-1": 492, "symmetry": "Au", "allowed_in": "infrared", "gruneisen_parameter": 0.37, "slope_cm-1_per_GPa": 1.6, "kinetic_energy_and_motion": "O 73%, Si 26%; bends SiO₄ groups"}, {"frequency_cm-1": 497, "symmetry": "Bu", "allowed_in": "infrared", "gruneisen_parameter": 0.32, "slope_cm-1_per_GPa": 1.4, "kinetic_energy_and_motion": "O 70%, Si 29%; bends SiO₄ groups"}, {"frequency_cm-1": 502, "symmetry": "Au", "allowed_in": "infrared", "gruneisen_parameter": 0.87, "slope_cm-1_per_GPa": 3.9, "kinetic_energy_and_motion": "O 96%; bends SiO₄ groups"}, {"frequency_cm-1": 517, "symmetry": "Bg", "allowed_in": "Raman", "gruneisen_parameter": 0.56, "slope_cm-1_per_GPa": 2.6, "kinetic_energy_and_motion": "O 83%, Si 16%; bends SiO₄ groups"}, {"frequency_cm-1": 525, "symmetry": "Bg", "allowed_in": "Raman", "gruneisen_parameter": 0.44, "slope_cm-1_per_GPa": 2.0, "kinetic_energy_and_motion": "O 83%, Si 16%; bends SiO₄ groups"}, {"frequency_cm-1": 526, "symmetry": "Ag", "allowed_in": "Raman", "gruneisen_parameter": 0.49, "slope_cm-1_per_GPa": 2.3, "kinetic_energy_and_motion": "O 83%, Si 17%; bends SiO₄ groups"}, {"frequency_cm-1": 540, "symmetry": "Bu", "allowed_in": "infrared", "gruneisen_parameter": 0.52, "slope_cm-1_per_GPa": 2.5, "kinetic_energy_and_motion": "O 71%, Si 29%; bends SiO₄ groups"}, {"frequency_cm-1": 542, "symmetry": "Ag", "allowed_in": "Raman", "gruneisen_parameter": 0.6, "slope_cm-1_per_GPa": 2.9, "kinetic_energy_and_motion": "O 77%, Si 22%; bends SiO₄ groups"}, {"frequency_cm-1": 556, "symmetry": "Ag", "allowed_in": "Raman", "gruneisen_parameter": 0.71, "slope_cm-1_per_GPa": 3.6, "kinetic_energy_and_motion": "O 89%; bends SiO₄ groups"}, {"frequency_cm-1": 571, "symmetry": "Au", "allowed_in": "infrared", "gruneisen_parameter": 0.66, "slope_cm-1_per_GPa": 3.4, "kinetic_energy_and_motion": "O 90%; bends SiO₄ groups"}, {"frequency_cm-1": 583, "symmetry": "Bg", "allowed_in": "Raman", "gruneisen_parameter": 0.65, "slope_cm-1_per_GPa": 3.4, "kinetic_energy_and_motion": "O 84%; bends SiO₄ groups"}, {"frequency_cm-1": 835, "symmetry": "Bg", "allowed_in": "Raman", "gruneisen_parameter": 0.37, "slope_cm-1_per_GPa": 2.8, "kinetic_energy_and_motion": "O 93%; stretches Si–O"}, {"frequency_cm-1": 837, "symmetry": "Bu", "allowed_in": "infrared", "gruneisen_parameter": 0.38, "slope_cm-1_per_GPa": 2.8, "kinetic_energy_and_motion": "O 97%; stretches Si–O symmetrically"}, {"frequency_cm-1": 837, "symmetry": "Ag", "allowed_in": "Raman", "gruneisen_parameter": 0.36, "slope_cm-1_per_GPa": 2.7, "kinetic_energy_and_motion": "O 94%; stretches Si–O"}, {"frequency_cm-1": 840, "symmetry": "Au", "allowed_in": "infrared", "gruneisen_parameter": 0.37, "slope_cm-1_per_GPa": 2.8, "kinetic_energy_and_motion": "O 94%; stretches Si–O"}, {"frequency_cm-1": 869, "symmetry": "Au", "allowed_in": "infrared", "gruneisen_parameter": 0.4, "slope_cm-1_per_GPa": 3.1, "kinetic_energy_and_motion": "O 56%, Si 44%; stretches Si–O antisymmetrically"}, {"frequency_cm-1": 880, "symmetry": "Bu", "allowed_in": "infrared", "gruneisen_parameter": 0.36, "slope_cm-1_per_GPa": 2.8, "kinetic_energy_and_motion": "O 57%, Si 43%; stretches Si–O antisymmetrically"}, {"frequency_cm-1": 887, "symmetry": "Bg", "allowed_in": "Raman", "gruneisen_parameter": 0.35, "slope_cm-1_per_GPa": 2.8, "kinetic_energy_and_motion": "O 54%, Si 46%; stretches Si–O antisymmetrically"}, {"frequency_cm-1": 889, "symmetry": "Ag", "allowed_in": "Raman", "gruneisen_parameter": 0.45, "slope_cm-1_per_GPa": 3.6, "kinetic_energy_and_motion": "O 57%, Si 43%; stretches Si–O antisymmetrically"}, {"frequency_cm-1": 910, "symmetry": "Bu", "allowed_in": "infrared", "gruneisen_parameter": 0.5, "slope_cm-1_per_GPa": 4.1, "kinetic_energy_and_motion": "O 62%, Si 38%; stretches Si–O antisymmetrically"}, {"frequency_cm-1": 910, "symmetry": "Ag", "allowed_in": "Raman", "gruneisen_parameter": 0.39, "slope_cm-1_per_GPa": 3.2, "kinetic_energy_and_motion": "O 59%, Si 41%; stretches Si–O antisymmetrically"}, {"frequency_cm-1": 914, "symmetry": "Au", "allowed_in": "infrared", "gruneisen_parameter": 0.47, "slope_cm-1_per_GPa": 3.9, "kinetic_energy_and_motion": "O 62%, Si 38%; stretches Si–O antisymmetrically"}, {"frequency_cm-1": 930, "symmetry": "Bg", "allowed_in": "Raman", "gruneisen_parameter": 0.47, "slope_cm-1_per_GPa": 3.9, "kinetic_energy_and_motion": "O 62%, Si 38%; stretches Si–O antisymmetrically"}, {"frequency_cm-1": 965, "symmetry": "Ag", "allowed_in": "Raman", "gruneisen_parameter": 0.55, "slope_cm-1_per_GPa": 4.8, "kinetic_energy_and_motion": "O 56%, Si 44%; stretches Si–O antisymmetrically"}, {"frequency_cm-1": 973, "symmetry": "Bu", "allowed_in": "infrared", "gruneisen_parameter": 0.56, "slope_cm-1_per_GPa": 4.9, "kinetic_energy_and_motion": "O 55%, Si 45%; stretches Si–O antisymmetrically"}, {"frequency_cm-1": 981, "symmetry": "Bg", "allowed_in": "Raman", "gruneisen_parameter": 0.54, "slope_cm-1_per_GPa": 4.8, "kinetic_energy_and_motion": "O 54%, Si 46%; stretches Si–O antisymmetrically"}, {"frequency_cm-1": 1026, "symmetry": "Au", "allowed_in": "infrared", "gruneisen_parameter": 0.51, "slope_cm-1_per_GPa": 4.7, "kinetic_energy_and_motion": "O 53%, Si 47%; stretches Si–O antisymmetrically"}], "bulk_modulus_GPa": 112, "percent_change_of_axes_for_1_percent_of_volume": {"a": 0.46, "b": 0.31, "c": 0.19}}, "ground_state": {"method": "r²SCAN", "program": "our DFT code", "energy_above_hull_meV_per_atom": 0, "magnetic_order_without_4f_moments": "none"}, "notes_on_the_results": {"notes": ["A separate calculation of its harmonic spectrum, by frozen waves, found no imaginary mode at its own wavevectors."]}, "run_times": {"this_property": ["Our DFT code, r²SCAN relaxation in a fixed cell, 7 runs (28 atoms, 120 k-points): from 22 s (2 steps) to 39 s (5 steps) on 16 vCPUs (AMD EPYC), summing to 3.6 min.", "Our DFT code, r²SCAN DFPT Γ-point phonons with their ground state, 3 runs (28 atoms, 30 k-points): 7.2 to 21 min each on 16 vCPUs, summing to 41 min.", "Together these used 12 vCPU-hours."]}}